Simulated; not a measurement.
{"step": "Al(N(CH3)2)(CH3O)* → Al(CH3O)* + N(CH3)2*", "face": "Al₃Ta(110)", "about": "Part of a network of reactions for the thermal atomic layer deposition of Al3Ta on itself. The slab was cut from the crystal at rev-vdW-DF2's lattice (a = 3.846, c = 8.550 Å), and is 8.1 Å thick, with its lowest 57% of atoms held and Al outermost. In rev-vdW-DF2 it had the lowest surface energy of 23 endings of 9 low-index faces that aren't polar, each in its smallest cell, at chemical potentials midway between those of the film's equilibria with its two neighbouring solids. In rev-vdW-DF2's tests of this slab with Cl, CO and an adatom, a finer k-mesh than the energies' moved an energy of adsorption by up to 0.01 eV (0.7%), a wider cell (where the site was the same) by 0.01 eV (0.6%), and more held layers by 0.04 eV (2.3%), where the percentages are of those energies' mean size.", "method": "Plane-wave PAW DFT in our DFT code. rev-vdW-DF2 made the structures and vibrations, from starts that learned potentials proposed, and r²SCAN+rVV10, optB88-vdW and RPBE are single points on those structures. optB88-vdW is close kin to rev-vdW-DF2, so their agreement shows little, and RPBE has no dispersion, so it binds large fragments too weakly. A star marks what is adsorbed. Each fragment is alone in its cell on a clean face, where a film that grows is crowded and rough. Energies are electronic, with no zero-point energy unless they say so. The slab is Al66Ta18, with its lowest 48 atoms held, in a cell of 1.40 nm² by 25 Å, with a dipole correction. Its k-mesh is 2×2 shifted for structures and 3×3 for energies, which are extrapolated from a Gaussian smearing of 0.2 eV. Each energy had a search for lower electronic states. rev-vdW-DF2's also tested for a magnet, and the other methods have spin only where it found one. Wavenumbers are with the slab held still, so by the reduced mass the stretch of a bond to one of its atoms is too low, by up to about half where that atom is much the lighter. Reactants and products are each at their lowest found, and apart, from runs that aren't among those timed here. Atoms count as bonded within 1.22 times the sum of their covalent radii plus 0.1 Å, and hollows of different stacking aren't told apart.", "search": "The learned potential PET-MAD began 18 scans and 40 guesses with the bonds half made, and refined the lowest, which it also tried at 24 other places. Another learned potential climbed from 32 copies of the lowest tops. DFT tried 4 of the lowest paths, and a lower one may exist. Moves between sites and conformers are taken to be faster than the step. One calculator jumped between all these structures, which is the likely cause of any warning on its trajectory's energy.", "known_errors": ["Against 15 barriers of small molecules on Ru, Rh, Ir and NiAl, derived from measurements (three are those of functionals that match molecular beams, one of them RPBE), the mean absolute error was 0.41 eV (46% of the mean size) in rev-vdW-DF2, 0.50 (55%) in r²SCAN+rVV10, 0.35 (39%) in optB88-vdW and 0.16 (18%) in RPBE. On average rev-vdW-DF2 put the 7 from the gas 0.56 eV (77%) too low, the 5 splittings on the surface 0.29 eV (31%) too low and the 3 recombinations 0.28 eV (22%) too high. In rev-vdW-DF2, 29 differences between them of over 0.2 eV (0.87 on average) were 58% off, and 86% had the right sign. So rev-vdW-DF2 missed our pass mark (0.2 eV and 25%, with differences under 50% off and 85% right in sign). RPBE met it. Trends between faces are barely tested. No measured case had a halogen, a precursor or a large ligand, or was on Mo or a silicide.", "In all 26 whole reactions that were checked against tabulated enthalpies (of metal halides, carbonyls and RuO₄), all four methods put the way from the gaseous precursor to the film too far uphill, by a mean 1.6 to 1.9 eV a molecule (47% to 57% of the mean size). Their spread doesn't show this error, and how it's shared among the steps is unknown.", "A random 162 steps were searched again on PET-MAD alone, about three times as hard and from another seed. In rev-vdW-DF2 its top was over 0.1 eV lower (about 14% of a typical barrier) in 24, and that much higher in 11. Only 10 of the lower ones were converged saddles that lead to the products, and those were at most 0.5 eV lower.", "As a test of the program alone, VASP made r²SCAN+rVV10 single points on the same structures for 1099 steps of smaller fragments without spin. Its barriers differed from our DFT code's by a mean 0.004 eV (0.6% of their mean size), and by at most 0.03."], "outcome": "The top is a saddle that was converged on DFT's forces, with a negative curvature along its mode. DFT relaxations from its two sides gave the structures before and after it. Those could stop at 0.05 eV/Å, so either may be a shelf and no true minimum.", "top_above_the_reactants_eV": {"rev-vdW-DF2": 1.05, "r²SCAN+rVV10": 1.16, "optB88-vdW": 1.02, "RPBE": 1.1, "range": "0.14 eV, 13% of their mean size (0.14 eV without RPBE)"}, "reaction_energy_eV": {"rev-vdW-DF2": 0.47, "r²SCAN+rVV10": 0.57, "optB88-vdW": 0.47, "RPBE": 0.51, "range": "0.10 eV, 20% of their mean size (0.10 eV without RPBE)", "signs": "agree"}, "rates": {"about": "By transition-state theory, at kT/h over the highest in free energy of the top and the two sides, with no tunnelling, diffusion or count of equivalent paths. Where two fragments meet, a constant is per site, and is to be multiplied by both coverages. The adsorbate's atoms vibrate harmonically on a rigid slab, with imaginary modes and those under 50 cm⁻¹ raised to that, which understates the entropy of what is loosely bound.", "°C": [200, 300, 400], "forward": {"rev-vdW-DF2_zero_point_change_to_the_top_eV": -0.06, "rev-vdW-DF2_prefactor_over_the_top_at_300_°C_per_s": "2.9e+13", "log10_rate_constant_per_s": {"rev-vdW-DF2": [2.9, 4.8, 6.1], "r²SCAN+rVV10": [1.7, 3.8, 5.2], "optB88-vdW": [3.1, 5.0, 6.3], "RPBE": [2.3, 4.3, 5.7], "range": [1.4, 1.2, 1.1], "range_without_RPBE": [1.4, 1.2, 1.1]}}, "backward": {"rev-vdW-DF2_zero_point_change_to_the_top_eV": -0.05, "rev-vdW-DF2_prefactor_over_the_top_at_300_°C_per_s": "3.4e+13", "log10_rate_constant_per_s": {"rev-vdW-DF2": [7.9, 8.9, 9.6], "r²SCAN+rVV10": [7.8, 8.8, 9.6], "optB88-vdW": [8.1, 9.1, 9.8], "RPBE": [7.8, 8.8, 9.6], "range": [0.3, 0.3, 0.2], "range_without_RPBE": [0.3, 0.3, 0.2]}}}, "in_rev-vdW-DF2": {"apart": {"Al(N(CH3)2)(CH3O)*": "Al to 4 Al and 1 Ta; N to 1 Al; O to 1 Al", "Al(CH3O)*": "Al to 4 Al and 1 Ta; O to 1 Al", "N(CH3)2*": "N to 2 Al"}, "along_the_path": {"before": {"eV_against_the_top_on_the_structures_mesh": -0.81, "parting_Al1–N6_Å": 1.98, "bonded": "Al to 4 Al and 1 Ta; N to 1 Al; O to 1 Al"}, "top": {"eV_against_the_top_on_the_structures_mesh": 0.0, "parting_Al1–N6_Å": 3.13, "bonded": "Al to 5 Al and 1 Ta; N to 1 Al; O to 1 Al"}, "after": {"eV_against_the_top_on_the_structures_mesh": -0.57, "parting_Al1–N6_Å": 4.11, "bonded": "Al to 4 Al and 1 Ta; N to 2 Al; O to 1 Al"}}, "at_the_top": {"bonds_to_the_slab_Å": {"Al1–Al(s)": [2.55, 2.71, 3.07, 3.14, 3.17], "Al1–Ta(s)": [2.65], "N6–Al(s)": [1.86], "O15–Al(s)": [1.93]}, "own_bonds_Å": {"C2–N6": 1.45, "N6–C7": 1.45, "Al1–O15": 1.84, "C11–O15": 1.44}, "bader_charge_e": -1.05, "bader_charges_e": {"Al1": 0.71, "C2": 0.34, "N6": -1.37, "C7": 0.33, "C11": 0.47, "O15": -1.47}, "work_function_eV": {"clean": 4.01, "with_it": 3.72}, "d_band_centre_of_the_bonded_atoms_when_clean_eV": 0.47, "largest_move_of_a_slab_atom_Å": 0.29, "wavenumbers_cm-1": "144i 52 61 65 81 102 113 139 188 204 218 222 243 254 278 328 483 498 939 1007 1045 1066 1109 1128 1147 1150 1226 1385 1403 1407 1417 1419 1433 1440 1445 1458 2817 2832 2837 2865 2921 2944 2962 2994 3018", "structure_Å": "Al1 0.00 0.00 1.25; C2 2.06 -3.19 2.89; H3 1.37 -2.96 3.73; H4 1.63 -4.03 2.32; H5 3.01 -3.54 3.34; N6 2.24 -2.04 2.04; C7 2.86 -0.94 2.75; H8 3.00 -0.06 2.09; H9 2.25 -0.61 3.62; H10 3.86 -1.20 3.15; C11 -1.60 -1.86 3.01; H12 -1.11 -1.44 3.91; H13 -1.67 -2.95 3.11; H14 -2.61 -1.43 2.92; O15 -0.81 -1.54 1.85; Ta(s) 0.63 -0.17 -1.31; Al(s) -2.09 -0.11 -1.09; Al(s) 2.02 -2.21 0.19; Al(s) -0.82 2.18 0.21; Al(s) -0.83 -2.30 0.09; Al(s) 1.95 2.00 -0.02"}}, "run_times": ["a search for a fragment's poses with the learned potential PET-MAD (99 atoms): 862 s on 16 vCPUs (Intel Xeon).", "a search for a step's saddles with the learned potential PET-MAD (99 atoms): 1,032 s on 16 vCPUs (AMD EPYC).", "rev-vdW-DF2 search for a saddle and its ends in our DFT code, with the learned potential PET-MAD choosing the steps, 2 runs (99 atoms): 436 to 1,042 s each on 16 vCPUs (AMD EPYC).", "rev-vdW-DF2 relaxation of a slab in our DFT code (84 atoms): 35 s on 16 vCPUs (AMD EPYC).", "rev-vdW-DF2 single point on a slab in our DFT code, with a search for lower electronic states, 3 runs (84 to 99 atoms): 18 to 240 s each on 16 vCPUs (AMD EPYC).", "r²SCAN+rVV10 single point on a slab in our DFT code, with a search for lower electronic states, 2 runs (84 to 99 atoms): 126 to 157 s each on 16 vCPUs (AMD EPYC).", "optB88-vdW single point on a slab in our DFT code, with a search for lower electronic states, 2 runs (84 to 99 atoms): 29 to 172 s each on 16 vCPUs (AMD EPYC, Intel Xeon).", "RPBE single point on a slab in our DFT code, with a search for lower electronic states, 2 runs (84 to 99 atoms): 28 to 44 s each on 16 vCPUs (AMD EPYC).", "searches for saddles and their ends with a learned potential, and not DFT (99 atoms): 66 s on one shared H100.", "rev-vdW-DF2 force constants of an adsorbate by finite differences in our DFT code, 3 runs (99 atoms): 548 to 759 s each on 16 vCPUs (AMD EPYC, Intel Xeon)."]}